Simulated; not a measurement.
{"formula": "SrCa2Au2", "space_group": "Cmc2_1", "property": "orbital make-up of the electronic states", "method": {"name": "r²SCAN, with Löwdin's projections of the states", "program": "our DFT code", "known_error": "In our tests on 61 crystals, our DFT code and VASP agreed within 0.05 eV on a centre and 1 point on a share nine times in ten, but another choice of orbitals often changes a share by 10 to 60% of itself, and typically moves a centre by 0.1 eV, or by 0.3 for an early metal's d and 0.7 for a metal's p."}, "notes": ["Our DFT code projects the states on free atoms' orbitals, made orthogonal by Löwdin's method, and our own script averages over energy, so counts and shares are approximate.", "A shell's centre is the mean energy of the middle 80% of its filled states, over all its element's atoms, and its marks are the means around their 10% and 90% points. Its count includes its share of the bonds, so a formally empty shell has one too.", "Energies are from the Fermi level, and states are counted down to −12 eV. A shell may have gaps between its marks, so its centre is a mean and needn't be a level. Weight in a distant band can pull a mark far out, and the centre too.", "Densities of states are of both spins, and are converged to about 5%, except beside narrow peaks and in dips. Those at the Fermi level are averaged over about 0.1 eV, so beside a steep edge they take in its tail.", "The empty d shells of Sr and Ca are projected on for the shares, and not for the counts.", "The d shells of Sr and Ca are wide enough to take in part of the neighbours' states, so their weight at the Fermi level can be too high.", "These states are calculated without spin–orbit coupling, which would split Au 5d."], "caution": "Some of these results are doubtful; see the notes after them.", "values": {"filled_shells": {"Au 5d": {"electrons_per_atom": 9.9, "centre_eV": -4.78, "lower_mark_eV": -5.0, "upper_mark_eV": -4.5}}, "states_at_the_fermi_level_per_eV_per_atom": 0.53, "mean_states_per_eV_per_atom_in_ranges_from_the_fermi_level": {"−1.5 to 0 eV": 0.47, "−0.3 to 0 eV": 0.43, "0 to 0.3 eV": 0.63, "0 to 1.5 eV": 0.75}, "shares_at_the_fermi_level_percent": {"Ca 3d": 33, "Sr 4d": 21, "Au 5d": 2, "the rest": 45}, "states_at_the_fermi_level_per_eV_per_atom_of_its_element": {"Sr 4d": 0.54, "Ca 3d": 0.44, "Au 5d": 0.025}}, "structure": {"cell": {"a": 4.251, "b": 14.524, "c": 9.858}, "sites": [["Sr", "4a", 0, 0.1053, 0], ["Ca", "4a", 0, 0.1768, 0.3673], ["Ca", "4a", 0, 0.3922, 0.1534], ["Au", "4a", 0, 0.2548, 0.6639], ["Au", "4a", 0, 0.4653, 0.8666]], "relaxed_in": "r²SCAN", "starting_structure": "a calculated one from the Alexandria database"}, "ground_state": {"method": "r²SCAN", "program": "our DFT code", "energy_above_hull_meV_per_atom": 58, "magnetic_order": "none"}, "notes_on_the_results": {"notes": ["Within 1.5 eV of the Fermi level the density of states, per eV and atom and averaged over about 0.1 eV, is highest (1.05) at +0.60 eV. Within 1.5 eV of the Fermi level it is lowest (0.29) at −0.80 eV.", "The rest of the states lies in shells that aren't named, such as most elements' outer s, or in no orbital, as between the atoms. At the Fermi level it is so large that the named shells are a poor description. Most metals' empty p shells aren't projected on, so their neighbours' counts and shares take in part of that weight."]}, "run_times": {"this_property": ["Our DFT code, r²SCAN single point with density of states, 2 runs (10 atoms, 324 k-points, 1,792-point k-mesh for the density of states): 2.3 to 2.5 min each on 16 vCPUs (Intel Xeon).", "Of these, the runs added for the analysis of the shells (methods run: r²SCAN) used 37 vCPU-minutes.", "Of these, the runs added for the analysis of the Fermi level (methods run: r²SCAN) used 39 vCPU-minutes.", "A calculation may also rest on runs that weren't added for it."]}}